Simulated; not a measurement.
{"formula": "TlMnSbI6", "space_group": "P312", "property": "magnetic ordering temperature, exchange couplings and magnons", "method": {"name": "r²SCAN+U+rVV10 (U = 1.7 eV on Mn) fit to collinear orders' energies, with a classical Monte Carlo", "program": "The DFT code and UppASD 6.0.2", "known_error": "On oxides and fluorides with a U it was mostly too low, and came within a quarter of the measured ordering temperature for 7 of 9 in our first test but only 1 of 11 in a second, where it gave 0.1 to 2 times the measured one, and it was far too high for a ferromagnetic iodide."}, "notes": ["These values belong to the calculated collinear order, which may well not be the real one, and another order would have others.", "The couplings are from the energies of collinear orders, with the relaxed crystal held. 10 runs were made, in cells of up to 36 atoms. The k-meshes have 9 to 18 points.", "The Curie–Weiss temperature is much rougher than an ordering temperature, and can have the wrong sign where couplings compete.", "With the same couplings, quantum spins S would have mean-field and Curie–Weiss temperatures (S + 1)/S times as large as these classical ones.", "With a U the couplings and magnons may still be too strong. Classical spins order too low, which can hide that in the temperature.", "The values leave out spin–orbit coupling.", "The remaining notes are on the crystal's structure and ground state.", "In our tests on five chlorides and bromides, the gap in r²SCAN with a U was up to 1.5 eV too narrow.", "With spin–orbit coupling a gap in r²SCAN+U+rVV10 is usually too narrow, so it needn't be nearer the real one than the gap without.", "r²SCAN+U+rVV10 can choose the wrong magnetic order, or give one to a crystal that really has none."], "caution": "Some of these results are doubtful; see the notes after them.", "values": {"neel_temperature_K": null}, "structure": {"cell": {"a": 7.602, "c": 7.402}, "sites": [["Tl", "1a", 0, 0, 0], ["Mn", "1d", "1/3", "2/3", 0.5], ["Sb", "1f", "2/3", "1/3", 0.5], ["I", "6l", 0.0112, 0.3716, 0.7328]], "relaxed_in": "r²SCAN+U+rVV10 (U = 1.7 eV on Mn)", "starting_structure": "a calculated one from the Alexandria database"}, "ground_state": {"method": "r²SCAN+U+rVV10", "program": "dft", "energy_above_hull_meV_per_atom": 41, "magnetic_order": "antiferromagnetic"}, "notes_on_the_results": {"notes": ["The fit is too poor for any of the figures below to be given as a value. Such a misfit comes from couplings of more than two spins, from orbitals that are filled differently in different orders, or from longer couplings than could be fitted.", "They are fitted to E = −Σ J e·e over pairs of unit vectors, so a positive J favours parallel spins. There are 2 couplings, out to 7.6 Å, which take in those of longer bonds. The fit misses the energies by 0.20 meV per spin, where those energies span 1.1 meV per spin. The spins are Mn 5.0 μB, by the orders' net moments.", "The chief couplings in meV, each with the first atom's number of such neighbours and how their spins lie: Mn–Mn −0.30 (2 at 7.40 Å, opposed), −0.12 (6 at 7.60 Å, parallel).", "All of one atom's couplings add up to: Mn −0.12 meV. In such a sum each counts as positive where it favours this order. In the model, parallel spins lie 0.61 meV per spin above this order, with the structure held.", "Cooled in UppASD, the model ends in a spiral or canted state, 0.54 meV per spin below this order. In that state the Mn–Mn pairs at 7.60 Å that are parallel in this order have a mean cosine of −0.50.", "In a classical Monte Carlo (UppASD) the cooled state orders at 2.0 K, against 3.7 K in mean field. That state isn't the collinear order that was calculated. The Curie–Weiss temperature is −5.1 K for these classical spins.", "The remaining notes are on the crystal's structure and ground state.", "The spins lie 7.4 Å or more apart and hardly couple, so they would be paramagnetic at all but the lowest temperatures.", "The ground state's band edges weren't searched for again with spin–orbit coupling, so its gap with that may be too wide."]}, "run_times": {"this_property": ["r²SCAN+U+rVV10 single point, 2 runs (18 atoms, 18 k-points, spin-polarised): 45 to 59 s each on 4 vCPUs (Intel Xeon).", "r²SCAN+U+rVV10 single point, 8 runs (spin-polarised): from 16 s (18 atoms, 18 k-points) to 50 s (36 atoms, 9 k-points) on 16 vCPUs (Intel Xeon), summing to 3.8 min.", "UppASD, classical Heisenberg Monte Carlo temperature scan with the model's ground state (2 spins and 8 couplings per cell, supercells of some thousands of spins): 27 s on 16 vCPUs (AMD EPYC).", "Together these used 74 vCPU-minutes."]}}